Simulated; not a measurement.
{"formula": "CaEu2Ag3Pb3", "space_group": "P-6m2", "property": "Mössbauer parameters", "of": {"nucleus": "151Eu"}, "method": {"name": "r²SCAN", "program": "dft", "known_error": "In our tests its isomer shifts missed 26 measured ones by 1.3 mm/s on average, of a range of 14."}, "notes": ["The parameters are for atoms at rest. Velocities are for the γ ray of 21.54 keV. The coupling is eQVzz, for the ground level's tabulated quadrupole moment Q of +903 mb (Stone, IAEA, INDC(NDS)-0833, 2021).", "The isomer shift is against EuF₃, from the density at the nucleus by a straight line that is fitted to the measured shifts of 26 sites. It spreads the shifts of Eu(II) about half as widely again as they are measured. For Eu(III) it has held only in oxides and a fluoride. Beside Cl and Br, r²SCAN left that ion partly divalent, and its shift 4 mm/s too low. We haven't compared this nucleus's calculated couplings with measured ones.", "Spin–orbit coupling is left out, which can move the gradients at and beside Eu and Pb. In our tests it moved some heavy elements' by next to nothing, and Bi's in Bi₂Se₃ by over half.", "The gradients are those of the magnetic state, whose order, uneven filling of the orbitals or slight distortion can give a site a gradient or an asymmetry that the structure's symmetry forbids.", "In a metal, Eu that is really trivalent or of intermediate valence can come out too nearly divalent, with a shift that is several mm/s too low.", "The remaining notes are on the crystal's structure and ground state.", "r²SCAN puts Eu's filled 4f levels too high, which narrows the gap of a compound of divalent Eu or closes it, and its volume can be 5% too small.", "A non-collinear magnetic order, of which none was calculated, may be lower.", "r²SCAN can choose the wrong magnetic order in a metal."], "caution": "The crystal's structure or ground state is in some doubt; see the notes after the results.", "structure": {"cell": {"a": 4.933, "c": 11.412}, "sites": [["Ca", "1a", 0, 0, 0], ["Eu", "2g", 0, 0, 0.3307], ["Ag", "1d", "1/3", "2/3", 0.5], ["Ag", "2i", "2/3", "1/3", 0.1816], ["Pb", "1f", "2/3", "1/3", 0.5], ["Pb", "2h", "1/3", "2/3", 0.1456]], "relaxed_in": "r²SCAN", "starting_structure": "a calculated one, made by putting other elements into a structure from the Materials Project or the Crystallography Open Database and relaxing it with the learned potential PET-OMat"}, "values": {"sites": {"Eu": {"isomer_shift_mm_per_s": -9.8, "quadrupole_coupling_mm_per_s": 1.42, "Vzz_1e21_V_per_m2": 1.13, "asymmetry": 0.01, "Vzz_axis": "along c"}}}, "ground_state": {"method": "r²SCAN", "program": "dft", "energy_above_hull_meV_per_atom": 0, "magnetic_order": "antiferromagnetic"}, "notes_on_the_results": {"notes": ["No hyperfine field is given, since in our tests at Eu and Gd its contact part was 3 to 8 times the whole measured field.", "The remaining notes are on the crystal's structure and ground state.", "Spin–orbit coupling takes the ground state's density of states at the Fermi level from 0.52 to 0.97 per eV per atom. So large a change may come from a sharp peak, and is then unreliable."]}, "run_times": {"this_property": ["r²SCAN single point with electric field gradients, 2 runs (18 atoms, spin-polarised): 41 s (168 k-points) and 2.7 min (400 k-points) on 16 vCPUs."]}}